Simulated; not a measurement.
{"material": "amorphous SiO₂/largely crystalline HfO₂ with an oxide layer of 50% Sc and 50% Y", "family": "dipole layers between amorphous silica and largely crystalline hafnia", "design": {"dopant": "Y", "codopant": "Sc", "share": 50}, "added_cations_1e14_per_cm2": {"Sc": 3.63, "Y": 3.63}, "method": "Learned potentials made this structure. NEP89 quenched the two films, and PET-MAD relaxed them, and then, with every mass set to 25 u, melted the middle of the stack at 5000 K, held it at 3200 K for 4.5 ps, cooled it to 1400 K in 9 ps and then to 100 K, and relaxed it. r²SCAN at 500 eV (PAW, Γ point, dipole correction) then relaxed it for up to 12 steps, towards 0.12 eV/Å. Atoms tagged 0 stayed where the potentials put them, and those tagged 2 moved as one body. The undoped stacks' and crystalline oxides' values were calculated beforehand in the DFT code, with the same PAW files. A threshold shift is the vacuum step of a blank, which is the same stack with a layer of HfO₂, less this stack's.", "check_against_measurements": "This method missed its check: for six elements, differences between mean shifts were 0.32 V off, where 0.25 was allowed and predicting no change gives 0.44. That supports a large change's direction, and not its size. The other quantities are unchecked. Measured with Sc alone, in other stacks: −0.05 V for a whole film of its oxide, with fixed charge taken out (Adachi et al., ECS Transactions 11(4), 157, 2007). Measured with Y alone, in other stacks: −0.14 V for 0.1 nm of its oxide, and −0.22 V for 0.7 nm (Zheng et al., IEEE Transactions on Electron Devices, 2022).", "limits": "There is no silicon channel, gate metal or fixed charge, and the layer was put at the interface by hand. The potentials have no explicit long-range electrostatics. PET-MAD's energies favour large dipoles more than r²SCAN's do, so it probably exaggerates differences between layers. The slab's free faces can set its gap. The melt's height is fixed by an assumed volume for each oxide, which the added thickness mostly repeats.", "note": "This is one small glass. Its step scatters from glass to glass by 0.6 to 1.2 V, depending on the layer, so only the mean of many is a prediction. A state's shares are as the DFT code divides it among the atoms, and another division would give other shares.", "zero_of_the_shifts": "The blank only adds HfO₂ to HfO₂, which should shift nothing, yet its vacuum step lies 0.26 ± 0.05 V from that of the stack with no layer, for an unknown cause. So the zero of these shifts is unsure by about that much, and those from the blank were mostly more negative than the measured ones.", "threshold_shift_of_all_cells_V": {"mean": -0.287, "standard_error": 0.081, "cells": 128, "mean_from_the_stack_with_no_layer": -0.023}, "r2SCAN": {"vacuum_step_hafnia_less_silica_eV": -1.156, "slab_gap_eV": 4.144, "highest_filled_state_shares": {"Si": 0.0, "O": 0.95, "Hf": 0.05, "Sc": 0.0, "Y": 0.0}, "lowest_empty_state_shares": {"Si": 0.01, "O": 0.39, "Hf": 0.14, "Sc": 0.42, "Y": 0.04}, "threshold_shift_V": -1.149, "largest_force_left_eV_per_angstrom": 0.113, "dopants": {"Sc": {"effective_coordination_number": 5.04, "oxygen_bond_angstrom": 2.06, "share_of_its_oxygens_on_Si": 0.35, "share_of_its_oxygens_on_Hf": 0.59}, "Y": {"effective_coordination_number": 5.03, "oxygen_bond_angstrom": 2.274, "share_of_its_oxygens_on_Si": 0.67, "share_of_its_oxygens_on_Hf": 0.44}}, "Si_O_Si_bridges": 39, "oxygens_on_one_Si": 18, "O_O_bonds": 0}, "structure_from_the_learned_potentials": {"cell_angstrom": [10.5, 10.5, 29.0], "elements": "Si O Si Si Si O O Si O O Si O O O O O Si O Si O O O O Si O Si Si O O O O Si O O O Si Si Si O O O Si Si Si Si O Si O O O O O O Si O O Si O O O O O O O O O Si O O Si O O Hf Hf O O O O Hf O Hf O O O O O O O Hf O O O O Hf Hf O O O Hf Hf O O Hf Hf O O O Hf O O O O O O O Hf Hf O Hf O O O O O O O O Hf O Hf O Hf Hf O O Hf O Hf O Hf O Hf Hf O Sc O O Y Sc O O Y O Sc O O O O O Sc Y O O Y", "tags": "00010100000110000111010101100011010000111011011010101100001101001110101121222121112211121121222212212221221122112221221111221112121121122122111111111111111111111111", "positions_angstrom": [[4.517, 4.554, 6.234], [3.075, 4.313, 6.927], [4.161, 9.939, 6.251], [8.09, 9.093, 12.782], [8.043, 7.101, 6.317], [4.406, 0.378, 10.216], [4.951, 3.144, 5.577], [3.866, 0.668, 8.732], [1.1, 3.578, 8.594], [8.564, 9.489, 8.682], [5.426, 1.963, 6.594], [10.336, 0.036, 10.428], [9.857, 4.36, 12.961], [9.339, 2.092, 8.322], [1.422, 2.11, 6.487], [8.844, 5.83, 5.72], [1.598, 0.598, 7.067], [8.721, 7.813, 13.472], [3.828, 0.46, 11.72], [8.38, 8.932, 11.201], [9.036, 8.365, 6.379], [3.675, 5.39, 11.162], [6.899, 2.22, 7.16], [2.275, 5.567, 12.004], [2.257, 0.732, 8.546], [5.192, 5.967, 11.27], [8.725, 10.177, 10.184], [7.51, 6.721, 7.814], [4.508, 1.939, 7.948], [8.569, 0.456, 6.425], [9.941, 9.035, 15.336], [5.467, 8.382, 16.275], [5.689, 4.797, 7.341], [2.677, 5.577, 13.604], [2.621, 10.382, 6.032], [6.006, 6.187, 8.113], [9.541, 4.578, 6.436], [8.461, 1.982, 6.941], [5.127, 7.374, 12.082], [5.791, 6.069, 9.758], [7.784, 0.893, 10.687], [9.264, 9.726, 7.215], [6.336, 4.77, 13.962], [3.692, 3.974, 18.845], [1.624, 3.633, 7.041], [9.577, 2.261, 14.855], [0.714, 0.475, 11.709], [5.227, 0.574, 5.779], [4.857, 8.076, 14.725], [0.638, 4.596, 6.176], [4.888, 4.612, 14.845], [5.017, 7.252, 7.392], [5.236, 9.818, 16.95], [5.055, 8.576, 13.141], [9.304, 4.631, 8.069], [4.519, 5.859, 5.243], [5.155, 7.275, 5.766], [0.322, 10.137, 7.26], [1.693, 3.999, 11.786], [6.453, 9.401, 13.024], [6.736, 7.377, 5.382], [8.536, 0.044, 13.379], [4.384, 8.617, 5.344], [4.37, 9.854, 7.891], [1.317, 6.77, 11.692], [9.802, 3.577, 10.512], [0.115, 3.478, 11.903], [8.979, 3.137, 5.919], [3.915, 9.6, 12.624], [10.008, 3.449, 8.954], [2.282, 0.852, 11.503], [0.134, 1.888, 12.302], [3.631, 2.854, 22.237], [1.777, 7.012, 19.399], [8.874, 1.443, 21.752], [3.633, 1.482, 23.711], [1.884, 3.972, 21.935], [1.808, 1.915, 18.364], [0.132, 2.857, 22.232], [7.068, 2.601, 20.181], [5.314, 1.182, 19.704], [0.408, 3.475, 16.776], [5.38, 1.443, 21.751], [3.629, 6.741, 23.682], [5.033, 4.929, 19.055], [0.164, 7.948, 20.165], [7.055, 0.186, 19.14], [1.886, 9.228, 21.923], [1.792, 0.384, 19.661], [3.874, 2.811, 19.988], [7.132, 4.302, 23.755], [10.372, 5.643, 19.221], [3.628, 4.299, 23.757], [0.135, 8.112, 22.203], [5.38, 5.45, 23.321], [8.88, 3.969, 21.94], [9.498, 7.837, 17.594], [3.638, 9.538, 23.741], [8.884, 0.187, 23.329], [2.108, 2.115, 16.331], [5.38, 3.97, 21.945], [0.134, 4.302, 23.75], [7.134, 8.108, 22.207], [5.505, 6.914, 19.441], [0.131, 6.742, 23.675], [5.377, 6.697, 21.729], [3.784, 0.038, 19.809], [8.977, 7.134, 19.382], [5.389, 9.226, 21.926], [1.884, 6.701, 21.725], [6.944, 1.282, 15.935], [3.579, 3.688, 17.212], [7.129, 1.484, 23.712], [0.136, 9.539, 23.741], [0.134, 1.483, 23.702], [8.938, 1.33, 19.617], [3.636, 8.109, 22.205], [7.129, 6.742, 23.684], [6.974, 3.949, 18.664], [3.676, 7.563, 19.963], [5.956, 4.972, 12.336], [9.014, 0.743, 17.519], [8.876, 6.698, 21.726], [7.138, 9.538, 23.746], [1.826, 6.833, 17.407], [2.343, 4.831, 19.21], [10.338, 0.051, 19.885], [1.883, 5.45, 23.314], [6.651, 3.151, 14.016], [7.129, 2.855, 22.238], [0.05, 2.631, 20.201], [0.897, 8.67, 16.738], [8.881, 5.449, 23.316], [3.893, 1.927, 15.245], [7.084, 8.024, 20.018], [5.387, 0.187, 23.33], [1.888, 1.445, 21.75], [0.502, 3.846, 18.737], [8.884, 9.227, 21.924], [1.887, 0.188, 23.327], [4.698, 1.623, 12.438], [5.512, 2.791, 16.052], [7.27, 10.267, 17.176], [7.115, 8.429, 16.19], [10.262, 0.37, 14.546], [7.396, 5.851, 18.926], [7.301, 5.829, 14.623], [7.011, 1.438, 12.63], [8.677, 2.464, 16.524], [2.038, 8.052, 15.165], [0.652, 9.911, 12.924], [3.195, 6.323, 15.736], [10.342, 6.167, 15.11], [0.012, 4.181, 14.796], [1.734, 3.167, 14.611], [5.612, 2.349, 18.041], [7.155, 3.908, 16.673], [8.894, 3.201, 18.48], [1.746, 9.179, 18.517], [8.65, 7.17, 15.444], [0.573, 7.696, 13.533], [1.28, 0.335, 16.012], [4.943, 7.17, 17.232], [3.508, 3.304, 13.47]]}, "structure_after_r2SCAN": {"cell_angstrom": [10.5, 10.5, 29.0], "elements": "Si O Si Si Si O O Si O O Si O O O O O Si O Si O O O O Si O Si Si O O O O Si O O O Si Si Si O O O Si Si Si Si O Si O O O O O O Si O O Si O O O O O O O O O Si O O Si O O Hf Hf O O O O Hf O Hf O O O O O O O Hf O O O O Hf Hf O O O Hf Hf O O Hf Hf O O O Hf O O O O O O O Hf Hf O Hf O O O O O O O O Hf O Hf O Hf Hf O O Hf O Hf O Hf O Hf Hf O Sc O O Y Sc O O Y O Sc O O O O O Sc Y O O Y", "tags": "00010100000110000111010101100011010000111011011010101100001101001110101121222121112211121121222212212221221122112221221111221112121121122122111111111111111111111111", "positions_angstrom": [[4.517, 4.554, 6.234], [3.075, 4.313, 6.927], [4.161, 9.939, 6.251], [7.98, 9.048, 12.718], [8.043, 7.101, 6.317], [4.37, 0.366, 10.217], [4.951, 3.144, 5.577], [3.866, 0.668, 8.732], [1.1, 3.578, 8.594], [8.564, 9.489, 8.682], [5.426, 1.963, 6.594], [10.307, 0.047, 10.393], [9.794, 4.369, 12.906], [9.339, 2.092, 8.322], [1.422, 2.11, 6.487], [8.844, 5.83, 5.72], [1.598, 0.598, 7.067], [8.607, 7.757, 13.39], [3.775, 0.45, 11.711], [8.335, 8.922, 11.152], [9.036, 8.365, 6.379], [3.572, 5.387, 11.04], [6.899, 2.22, 7.16], [2.18, 5.551, 11.899], [2.257, 0.732, 8.546], [5.092, 5.933, 11.214], [8.699, 10.18, 10.167], [7.51, 6.721, 7.814], [4.508, 1.939, 7.948], [8.569, 0.456, 6.425], [9.793, 8.99, 15.248], [5.314, 8.319, 16.184], [5.689, 4.797, 7.341], [2.579, 5.561, 13.49], [2.621, 10.382, 6.032], [6.006, 6.187, 8.113], [9.541, 4.578, 6.436], [8.461, 1.982, 6.941], [5.006, 7.336, 12.014], [5.765, 6.049, 9.739], [7.745, 0.888, 10.652], [9.264, 9.726, 7.215], [6.199, 4.729, 13.906], [3.517, 3.908, 18.736], [1.624, 3.633, 7.041], [9.428, 2.23, 14.746], [0.666, 0.471, 11.686], [5.227, 0.574, 5.779], [4.714, 8.027, 14.637], [0.638, 4.596, 6.176], [4.747, 4.551, 14.762], [5.017, 7.252, 7.392], [5.099, 9.756, 16.869], [4.947, 8.532, 13.071], [9.304, 4.631, 8.069], [4.519, 5.859, 5.243], [5.155, 7.275, 5.766], [0.322, 10.137, 7.26], [1.621, 3.965, 11.713], [6.353, 9.336, 12.954], [6.736, 7.377, 5.382], [8.426, -0.006, 13.326], [4.384, 8.617, 5.344], [4.37, 9.854, 7.891], [1.207, 6.74, 11.586], [9.74, 3.557, 10.496], [0.049, 3.455, 11.878], [8.979, 3.137, 5.919], [3.817, 9.569, 12.568], [10.008, 3.449, 8.954], [2.233, 0.888, 11.518], [0.062, 1.87, 12.288], [3.447, 2.769, 22.111], [1.597, 6.941, 19.284], [8.69, 1.358, 21.625], [3.449, 1.397, 23.585], [1.699, 3.887, 21.808], [1.646, 1.847, 18.255], [-0.052, 2.772, 22.106], [6.891, 2.522, 20.059], [5.135, 1.104, 19.578], [0.258, 3.415, 16.682], [5.195, 1.358, 21.625], [3.444, 6.657, 23.556], [4.858, 4.856, 18.935], [-0.02, 7.875, 20.04], [6.899, 0.128, 19.011], [1.702, 9.144, 21.797], [1.614, 0.325, 19.553], [3.698, 2.736, 19.868], [6.947, 4.217, 23.629], [10.192, 5.576, 19.084], [3.444, 4.215, 23.631], [-0.05, 8.027, 22.077], [5.195, 5.365, 23.194], [8.696, 3.884, 21.814], [9.3, 7.776, 17.482], [3.453, 9.453, 23.615], [8.7, 0.102, 23.202], [1.966, 2.08, 16.23], [5.195, 3.885, 21.819], [-0.051, 4.217, 23.624], [6.95, 8.024, 22.081], [5.322, 6.831, 19.335], [-0.054, 6.657, 23.549], [5.193, 6.612, 21.603], [3.605, -0.032, 19.706], [8.794, 7.062, 19.273], [5.204, 9.142, 21.8], [1.699, 6.617, 21.598], [6.795, 1.204, 15.834], [3.402, 3.627, 17.107], [6.944, 1.399, 23.586], [-0.049, 9.454, 23.615], [-0.051, 1.398, 23.576], [8.765, 1.256, 19.494], [3.451, 8.024, 22.078], [6.944, 6.657, 23.557], [6.805, 3.877, 18.553], [3.496, 7.481, 19.852], [5.812, 4.919, 12.284], [8.879, 0.669, 17.387], [8.691, 6.613, 21.599], [6.954, 9.454, 23.62], [1.659, 6.762, 17.294], [2.173, 4.764, 19.105], [10.164, -0.013, 19.78], [1.699, 5.365, 23.187], [6.561, 3.128, 13.966], [6.944, 2.771, 22.112], [-0.119, 2.558, 20.082], [0.751, 8.602, 16.624], [8.697, 5.365, 23.19], [3.734, 1.87, 15.136], [6.891, 7.962, 19.884], [5.202, 0.103, 23.204], [1.703, 1.36, 21.623], [0.332, 3.78, 18.635], [8.699, 9.142, 21.798], [1.702, 0.103, 23.201], [4.657, 1.599, 12.426], [5.357, 2.708, 15.947], [7.155, 10.182, 17.064], [6.954, 8.355, 16.076], [10.142, 0.331, 14.478], [7.22, 5.762, 18.862], [7.157, 5.796, 14.559], [6.976, 1.452, 12.584], [8.504, 2.398, 16.408], [1.898, 8.002, 15.058], [0.571, 9.878, 12.867], [3.034, 6.262, 15.637], [10.232, 6.152, 15.048], [-0.12, 4.16, 14.757], [1.612, 3.181, 14.533], [5.432, 2.283, 17.925], [6.982, 3.846, 16.575], [8.726, 3.12, 18.36], [1.566, 9.115, 18.412], [8.518, 7.13, 15.362], [0.439, 7.641, 13.422], [1.148, 0.295, 15.902], [4.767, 7.107, 17.122], [3.373, 3.269, 13.366]]}, "run_times": ["melt and quench of 2 cells with the learned potential PET-MAD, 64 runs (164 atoms): 2,066 to 5,312 s each on 4 vCPUs (AMD EPYC, Intel Xeon).", "r²SCAN relaxation, 128 runs (164 atoms): 88 to 698 s each on 16 vCPUs (AMD EPYC, Intel Xeon).", "HSE06 single point, 4 runs (164 atoms): 453 to 908 s each on 16 vCPUs (AMD EPYC, Intel Xeon)."]}